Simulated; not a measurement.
{"formula": "Rb5GaCl6", "space_group": "C2/m", "property": "refractive index and optical absorption", "method": {"name": "r²SCAN+rVV10 by independent particles, moved to HSE06's gap, without excitons, local fields, phonons or spin–orbit coupling", "program": "dft", "known_error": "In our tests on 54 crystals with direct gaps over 1.2 eV, it missed the refractive index measured below the gap by 3% on average, while Abbe numbers were about a quarter too high, and absorption near the edge was often only half the measured."}, "notes": ["The onsets rest on HSE06's gap, which is too narrow in such halides, and leave out excitons, which lower a real edge and so take back part of that error. In our tests on five, that gap lay from 1.5 eV under the measured edge of absorption to 0.3 above it.", "Coordinates of k are in the reciprocal axes of the conventional cell.", "The remaining notes are on the crystal's structure and ground state.", "The gap of a halide in r²SCAN+rVV10 is typically 25 to 35% too narrow, by our tests."], "values": {"refractive_index_at_long_wavelengths": 1.64, "electronic_permittivity": 2.7, "refractive_index_at_589_nm": 1.67, "birefringence_at_long_wavelengths": 0.001, "birefringence_at_589_nm": 0.001, "abbe_number": 31, "onset_of_direct_absorption_at_1_per_μm_eV": 5.25, "onset_above_band_gap_eV": 0.01, "onset_of_direct_absorption_at_10_per_μm_eV": 5.38, "direct_absorption_at_589_nm_per_μm": 0, "efficiency_of_an_ideal_solar_cell_0.5_μm_thick_by_direct_absorption_percent": 0.0}, "structure": {"cell": {"a": 7.908, "b": 13.697, "c": 7.904, "beta": 109.5}, "sites": [["Rb", "2a", 0, 0, 0], ["Rb", "4g", 0, 0.3316, 0], ["Rb", "4h", 0, 0.1663, 0.5], ["Ga", "2d", 0, 0.5, 0.5], ["Cl", "4i", 0.2613, 0, 0.7427], ["Cl", "8j", 0.241, 0.3397, 0.7424]], "relaxed_in": "r²SCAN+rVV10", "starting_structure": "a calculated one from the Alexandria database"}, "ground_state": {"method": "r²SCAN+rVV10", "program": "dft", "energy_above_hull_meV_per_atom": 73, "magnetic_order": "none"}, "notes_on_the_results": {"notes": ["Every transition is moved up by 0.66 eV, which makes the least direct gap 5.24 eV, as in HSE06. That is also its band gap.", "The transition across r²SCAN+rVV10's least direct gap, at the zone-boundary point k = (0, 0, 0.5), is allowed: its Kane energy 2|p|²/m is 1.70 eV, as a mean over polarisations.", "Some polarisation reaches 1 per μm at 5.24 eV, and at 5.37 eV all of them do, a spread of 0.13 eV. The first polarisation lies perpendicular to the ab plane and the last along b, 90° apart.", "Up to 12 eV, the mean ε₂, smoothed by 0.1 eV, has peaks of 3.8 at 5.7 eV, 5.2 at 7.1 eV, 2.7 at 9.4 eV and 3.2 at 11.5 eV."]}, "run_times": {"this_property": ["HSE06 single point with band energies (12 atoms, 18 k-points, bands at 7 k-points): 24 s on 16 vCPUs (Intel Xeon).", "r²SCAN+rVV10 single point with independent-particle optics (12 atoms, 36 k-points, 120 bands, k·p interpolation between the k-points): 62 s on 4 vCPUs (Intel Xeon).", "r²SCAN+rVV10 single point with independent-particle optics (12 atoms, 36 k-points, 1 k-point for the optics, 38 empty bands): 46 s on 4 vCPUs (Intel Xeon).", "Together these used 14 vCPU-minutes."]}}